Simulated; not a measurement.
{"formula": "Y4ON3", "space_group": "Pm-3m", "property": "plasma frequency and Fermi velocity", "method": {"name": "r²SCAN", "program": "The DFT code and BoltzTraP2 26.3.1", "known_error": "In our tests on 28 metals, its plasma frequencies missed the measured ones by 13% in the median and were mostly too high, most of all in the magnets Fe and FeSn, at 1.7 and 2.6 times the measured."}, "notes": ["BoltzTraP2 interpolated the bands from 85 irreducible k-points. The sums over the Fermi surface are at 300 K, without spin–orbit coupling. The plasma frequency is Drude's, unscreened. All electrons are taken to have one mean free path λ, which isn't calculated. Correlations that make electrons heavier are left out."], "structure": {"cell": {"a": 4.864}, "sites": [["Y", "1a", 0, 0, 0], ["Y", "3c", 0, 0.5, 0.5], ["O", "1b", 0.5, 0.5, 0.5], ["N", "3d", 0.5, 0, 0]], "relaxed_in": "r²SCAN", "starting_structure": "a calculated one from the Open Quantum Materials Database"}, "values": {"plasma_frequency_eV": 4.43, "rms_fermi_velocity_1e5_m_per_s": 8.35, "resistivity_times_mean_free_path_1e-16_ohm_m2": 21.2}, "ground_state": {"method": "r²SCAN", "program": "dft", "energy_above_hull_meV_per_atom": 14, "magnetic_order": "none"}, "notes_on_the_results": {"notes": ["On their own k-mesh, these sums have 0.15 states per eV and atom at the Fermi level."]}, "run_times": {"this_property": ["r²SCAN single point with band energies, 2 runs (8 atoms, 500 k-points): 8 s (bands at 40 k-points) and 11 s (bands at 85 k-points) on 4 vCPUs (AMD EPYC).", "r²SCAN single point with band energies (8 atoms, 500 k-points, bands at 320 k-points): 7 s on 16 vCPUs (AMD EPYC).", "BoltzTraP2, band interpolation and Boltzmann transport, 2 runs (8 atoms, 3 bands): 7 s (40 irreducible k-points) and 7 s (85 irreducible k-points) on 4 vCPUs (AMD EPYC).", "Together these used 4.1 vCPU-minutes."]}}